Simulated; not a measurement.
{"formula": "LaZrAu2Ga2", "space_group": "P-6m2", "property": "plasma frequency and Fermi velocity", "method": {"name": "r²SCAN", "program": "The DFT code and BoltzTraP2 26.3.1", "known_error": "In our tests on 28 metals, its plasma frequencies missed the measured ones by 13% in the median and were mostly too high, most of all in the magnets Fe and FeSn, at 1.7 and 2.6 times the measured."}, "notes": ["BoltzTraP2 interpolated the bands from 850 irreducible k-points. The sums over the Fermi surface are at 300 K, without spin–orbit coupling. The plasma frequency is Drude's, unscreened. All electrons are taken to have one mean free path λ, which isn't calculated. Correlations that make electrons heavier are left out.", "These are the figures of the magnetic order that is given, and can change much with that order."], "caution": "The crystal's structure or ground state is in some doubt; see the notes after the results.", "values": {"plasma_frequency_eV": 3.38, "rms_fermi_velocity_1e5_m_per_s": 3.89, "resistivity_times_mean_free_path_1e-16_ohm_m2": 19.3, "lowest_plasma_frequency_eV": 3.17, "highest_plasma_frequency_eV": 3.48, "resistivity_times_mean_free_path_along_best_axis_1e-16_ohm_m2": 14.9, "resistivity_times_mean_free_path_along_worst_axis_1e-16_ohm_m2": 22.7, "spin_polarisation_of_current_percent": 7}, "structure": {"cell": {"a": 4.474, "c": 7.298}, "sites": [["La", "1a", 0, 0, 0], ["Zr", "1b", 0, 0, 0.5], ["Au", "2h", "1/3", "2/3", 0.2898], ["Ga", "2i", "2/3", "1/3", 0.3023]], "relaxed_in": "r²SCAN", "starting_structure": "a calculated one from the Open Quantum Materials Database"}, "ground_state": {"method": "r²SCAN", "program": "dft", "energy_above_hull_meV_per_atom": 8, "magnetic_order": "ferromagnetic"}, "notes_on_the_results": {"notes": ["The plasma frequency is 3.48 eV in the ab plane and 3.17 along c, with a root mean square of 3.38.", "The resistivity times λ is 22.7 × 10⁻¹⁶ Ω m² in the ab plane and 14.9 along c, with a harmonic mean of 19.3.", "The mean plasma frequency is 2.47 eV for the majority spin and 2.30 eV for the minority spin, which add in squares. In these sums the two spins have 0.42 and 0.18 states per eV and atom, with root-mean-square velocities of 3.40 and 4.83 × 10⁵ m/s. With one relaxation time, the current's spin polarisation is 7%, in favour of the majority spin.", "The remaining notes are on the crystal's structure and ground state.", "DFT often gives a metal weak moments that the real one lacks, so this one's may not be real."]}, "run_times": {"this_property": ["r²SCAN single point with band energies, 7 runs (6 atoms, 1,008 k-points, spin-polarised): from 13 s (bands at 64 k-points) to 40 s (bands at 850 k-points) on 16 vCPUs (AMD EPYC), summing to 3.1 min.", "BoltzTraP2, band interpolation and Boltzmann transport, 4 runs (6 atoms, 8 bands): from 8 s (64 irreducible k-points) to 17 s (850 irreducible k-points) on 4 vCPUs (AMD EPYC), summing to 46 s.", "Together these used 53 vCPU-minutes."]}}